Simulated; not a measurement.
{"property": "binding of a point defect to a dislocation", "host": "Si", "host_structure": "diamond-cubic", "dislocation": "90° Shockley partial", "burgers_vector": "1/6⟨112⟩, 2.22 Å long", "line": "⟨110⟩", "glide_plane": "{111}", "form": "glide set, with the single-period reconstruction, which in r²SCAN lies 0.06 eV/Å above the lowest form found", "defect": "Ni in place of Si", "series": ["Substitutes for Si, and its vacancy, at the 90° Shockley partial (single period) in Si, by defect", "Ni in place of Si at the dislocations of Si, by dislocation", "Substitutional Ni at the 90° Shockley partial (single period) in diamond-cubic elements, by host"], "definition": "The defect's energy in the perfect crystal less that at its best place found at the core, each over the same cell without it, so that a positive value means attraction. The defect is defined by the atoms added and removed, and may take any shape. The main value has the Fermi level at the middle of each method's own gap, and on each side the charge that HSE06 makes stable there, among those found. The cores' own bands keep their filling.", "cell": "A periodic cell of 576 atoms, 15.4 Å long along the line, has two straight dislocations of opposite sign, joined by a ribbon of intrinsic stacking fault. Each lies 19 Å from the nearest other, and the cell was strained to cancel its mean stress, except along the line. One dislocation takes the defect.", "method": "Plane-wave PAW DFT in our DFT code, at 0 K, with no vibrations or spin–orbit coupling. Every run has a cutoff of 330 eV (the middle of its fade, and below the program's default for many elements) and Gaussian smearing of 0.01 eV. r²SCAN relaxed the structures, at its own lattice. The values in HSE06 and a dielectric-dependent r²SCAN hybrid (8.5% exact exchange, which is 1/ε∞ in r²SCAN) are single points on those. Each supercell's energy follows our DFT code's search for lower electronic states, magnetic ones included. The reference is a perfect supercell of 576 atoms with the same length along the line. Forces are under 0.02 eV/Å, at the k-point (¼, ¼, ¼). Charged cells have Kumagai and Oba's correction, with r²SCAN's static permittivity (a mean of 11.7), and the two cells are aligned by the potential at the atoms farthest from the cores. A charge counts only where our own test finds its carriers bound to the defect, and not spread through the cell or along a core. A carrier that only a hybrid's own relaxation would trap is missed.", "search": "At the core the learned potential PET-OMat made 64 relaxations, from unlike sites and from random leaps. At each charge of the main search another learned potential relaxed 44 starts. DFT relaxed 17 structures: the lowest of those and some sites picked for their strain or bonding, and at other charges its own lowest and some with a bond opened. The perfect crystal was searched likewise, with 11 in DFT.", "known_errors": "This kind of calculation missed its small check against measurements. In Si, r²SCAN binds neutral O 44% and neutral B 90% more strongly than measured, and neutral Au 53% more weakly, though measurements average over sites. A weaker check of sites, mostly against images of nitride alloys, passed with 9 of 10: in eight cases in GaN, AlN and diamond (four from one experiment) r²SCAN puts the solute on the observed side of the core, as its size alone would, and in GaN it picks the dislocation that gathers more Al, but not the one that gathers more Mg. Binding energies in other hosts, and the charge levels, are unchecked. In 15 repeats, a cell with 1.8 times the atoms changed r²SCAN's binding by 0.025 eV (3%) on average, and by up to 0.08 eV (20%) for a charged dopant in GaAs. In 5, a longer line changed it by 0.016 eV (1%) on average. In 29 random cases, two searches from different seeds, one twice as wide and neither with exchanges of atoms, gave main values within 0.05 eV in 25. For a vacancy and an interstitial in SiC they differed by 0.6 and 0.7 eV (19 and 66%). In 6 cases the energy at some charge differed by over 0.1 eV, so the other charges and the levels are less sure. On 67 bindings in 14 semiconductors, r²SCAN in VASP differed by 0.024 eV (2%) on average, and at most by 0.18 eV (43%), for Cu in InP. That leaves out five in which VASP ended in another spin state, and those in which it gave no value. In 58 tests of r²SCAN, PBEsol and RPBE on small cells, these settings gave forces within 0.5% of those at 600 eV with the default cores.", "doubts": ["Some of these results are doubtful; see the notes after them."], "charge": {"at_the_core": 0, "in_the_perfect_crystal": -1}, "binding_energy_eV": {"r²SCAN": 1.61, "HSE06": 1.81, "dielectric-dependent r²SCAN hybrid": 1.64}, "agreement": "All find attraction. They span 0.20 eV, or 12% of their mean size.", "by_charge": {"+2": {"r²SCAN at the core": "leaves holes in a band", "r²SCAN in the perfect crystal": "4 Si at 2.27 Å, 0.0 μB, and metastable, as freeing carriers to a band gains 0.09 eV"}, "+1": {"r²SCAN at the core": "not calculated", "r²SCAN in the perfect crystal": "4 Si at 2.26–2.27 Å, 1.0 μB"}, "0": {"r²SCAN at the core": "4 Si at 2.21–2.32 Å, 0.0 μB", "r²SCAN in the perfect crystal": "4 Si at 2.23–2.26 Å, 0.0 μB", "binding_eV": {"r²SCAN": 1.58, "HSE06": 1.81}}, "−1": {"r²SCAN at the core": "4 Si at 2.20–2.28 Å, 1.0 μB", "r²SCAN in the perfect crystal": "4 Si at 2.25 Å, 3.0 μB", "binding_eV": {"r²SCAN": 1.51, "HSE06": 1.66}}, "−2": {"r²SCAN at the core": "4 Si at 2.19–2.27 Å, 0.0 μB, but not stable while the clean core is neutral, so the core itself may hold these carriers", "r²SCAN in the perfect crystal": "4 Si at 2.22–2.23 Å, 2.0 μB, and metastable, as freeing carriers to a band gains 0.14 eV"}}, "charge_levels": {"about": "Transitions between the charges that count, in eV above the perfect crystal's valence edge, so with no shallow, hydrogen-like ones. HSE06 has only the charges that r²SCAN makes stable in or near its gap, at the core or in the crystal. The core's are given only within the window in which the clean core stays neutral, as judged by the clean array's bands and by opening a bond to trap two carriers.", "r²SCAN": {"crystal's_gap": 0.77, "in_the_perfect_crystal": {"+1/0": 0.09, "0/−1": 0.42}, "window": [0.08, 0.59], "at_the_core": {"0/−1": 0.48}, "binding_eV_with_the_Fermi_level_at_the_window's_ends": [1.56, 1.51]}, "HSE06": {"crystal's_gap": 1.15, "in_the_perfect_crystal": {"+1/0": 0.12, "0/−1": 0.57, "−1/−2": 1.09}, "window": [0.1, 0.98], "at_the_core": {"0/−1": 0.72}, "binding_eV_with_the_Fermi_level_at_the_window's_ends": [1.78, 1.66]}}, "by_place": {"about": "r²SCAN's binding at each unlike place that it relaxed, with the charge 0 there and in the perfect crystal.", "columns": ["x from the core's middle (Å)", "y", "the clean site's volume (% over the crystal's)", "nearest atoms", "binding (eV)"], "rows": [[1.0, -0.4, -1.2, "4 Si at 2.21–2.32 Å", 1.58], [-0.8, -0.4, 0.0, "4 Si at 2.22–2.31 Å", 1.57], [-2.0, 0.2, 1.1, "4 Si at 2.18–2.35 Å", 1.04], [1.0, 0.6, 0.8, "4 Si at 2.22–2.27 Å", 0.94], [-0.6, -3.7, -6.1, "4 Si at 2.19–2.23 Å", 0.61], [0.6, 3.4, 6.3, "4 Si at 2.26–2.33 Å, with 2 μB, for 0 in the crystal", 0.05], [-8.3, 9.9, 0.0, "4 Si at 2.25–2.26 Å, with 2 μB, for 0 in the crystal", 0.05, "between the dislocations"]]}, "structures_in_r²SCAN": {"about": "Of the main states. Atoms are given in Å from the guest, with z along the line, and at the core y normal to {111}. The crystal's nearest neighbours are 2.36 Å apart. A Löwdin charge depends on its basis, and suits only a comparison of the two places.", "clean_core": {"period_ang": 3.85, "in_7.70_ang_of_line": {"rings_of_3_4_5_or_7_atoms": {"5": 2, "7": 6}, "atoms_without_their_four_usual_neighbours": {}}, "shortest_and_longest_bonds_ang": {"Si–Si": [2.31, 2.45]}, "least_and_greatest_bond_angle_deg": [97, 134]}, "at_the_core": {"ang_from_the_core's_middle": 1.1, "side": "level with its middle", "clean_site's_Voronoi_volume_percent_over_the_crystal's": -1.2, "clean_site's_neighbours": {"Si": 4}, "electron's_potential_energy_at_the_clean_site_over_the_far_atoms'_eV": -0.08, "nearest_atoms": "4 Si at 2.21–2.32 Å", "ang_off_its_site": 0.31, "host_atoms_that_moved_over_0.3_bonds": 0, "Lowdin_charge_e": 0.53, "moment_added_to_the_cell_muB": 0.0, "atoms": ["Ni 0.00 0.00 0.00", "Si 0.91 0.64 1.91", "Si 0.69 -2.14 -0.35", "Si 1.29 0.57 -1.81", "Si -1.93 -0.14 1.28", "Si -2.85 0.74 -0.72", "Si -1.97 -0.15 -2.80", "Si -1.41 -3.16 -0.49", "Si 0.77 3.05 1.62", "Si -2.45 -2.42 1.45", "Si 0.27 -0.18 -3.74", "Si 3.33 0.00 1.76", "Si 0.83 2.98 -2.17", "Si 1.69 -3.08 1.58", "Si -0.39 3.84 -0.33", "Si 0.17 -0.15 4.05", "Si 3.57 0.01 -2.08", "Si -2.69 3.11 -0.47", "Si 1.74 -3.16 -2.20", "Si -2.46 -2.42 -2.45"]}, "in_the_perfect_crystal": {"nearest_atoms": "4 Si at 2.25 Å", "ang_off_its_site": 0.0, "host_atoms_that_moved_over_0.3_bonds": 0, "Lowdin_charge_e": 0.61, "moment_added_to_the_cell_muB": 3.0, "guest's_Hirshfeld_moment_muB": 1.0, "charge_correction_eV": 0.07, "atoms": ["Ni 0.00 0.00 0.00", "Si 0.00 2.25 0.00", "Si 1.06 -0.75 -1.84", "Si 1.06 -0.75 1.84", "Si -2.12 -0.75 0.00", "Si -1.10 3.12 -1.90", "Si 3.30 -0.01 -1.92", "Si -3.31 -0.01 -1.90", "Si 3.30 -0.01 1.92", "Si -1.10 3.13 1.90", "Si -3.31 -0.01 1.90", "Si 2.19 3.13 0.00", "Si 1.11 -3.11 -1.92", "Si 1.11 -3.11 1.92", "Si 0.01 -0.01 3.82", "Si -2.22 -3.11 0.00", "Si 0.01 -0.01 -3.82"]}}, "notes_on_the_results": {"doubts": ["With the guest replaced by Si again, the dislocation relaxed up to 0.42 eV below the clean cell in r²SCAN. In every method such a fall is taken off the binding of each state whose core has changed in that way, which the main one's hasn't. A state that is only about halfway there is unsure by the whole fall, and a level includes any difference between its two charges' falls."]}, "run_times": ["r²SCAN relaxation of the host alone in the dipole's cell, with a search for lower electronic states, in our DFT code (576 atoms): 340 s on 32 vCPUs (AMD EPYC).", "a search of a defect's sites and shapes, with the learned potential PET-OMat, 2 runs (576 atoms): 108 to 232 s each on 16 vCPUs (AMD EPYC).", "r²SCAN relaxation of the defect in the dipole's cell, with a search for lower electronic states, in our DFT code, 17 runs (576 atoms): 37 to 85 s each on one H100.", "relaxations with a learned potential, and not DFT, 9 runs (576 atoms): 5 to 11 s each on one shared H100.", "r²SCAN relaxation of the host after the guest has left, in the dipole's cell, with a search for lower electronic states, in our DFT code, 2 runs (576 atoms): 26 s each on one H100.", "HSE06 single point of the defect in the dipole's cell, with a search for lower electronic states, in our DFT code, 3 runs (576 atoms): 70 to 80 s each on one H100.", "HSE06 single point of the host alone in the dipole's cell, with a search for lower electronic states, in our DFT code (576 atoms): 47 s on one H200.", "r²SCAN relaxation of carriers that the clean core traps, in the dipole's cell, with a search for lower electronic states, in our DFT code, 2 runs (576 atoms): 328 to 1,663 s each on 32 vCPUs (AMD EPYC).", "dielectric-dependent r²SCAN hybrid single point of the defect in the dipole's cell, with a search for lower electronic states, in our DFT code (576 atoms): 91 s on one H100.", "dielectric-dependent r²SCAN hybrid single point of the host alone in the dipole's cell, with a search for lower electronic states, in our DFT code (576 atoms): 59 s on one H200.", "r²SCAN relaxation of the host alone in the perfect supercell, with a search for lower electronic states, in our DFT code (576 atoms): 321 s on 32 vCPUs (AMD EPYC).", "r²SCAN relaxation of the defect in the perfect supercell, with a search for lower electronic states, in our DFT code, 11 runs (576 atoms): 51 to 112 s each on one H100.", "HSE06 single point of the defect in the perfect supercell, with a search for lower electronic states, in our DFT code, 5 runs (576 atoms): 77 to 140 s each on one H100.", "HSE06 single point of the host alone in the perfect supercell, with a search for lower electronic states, in our DFT code (576 atoms): 47 s on one H100.", "dielectric-dependent r²SCAN hybrid single point of the defect in the perfect supercell, with a search for lower electronic states, in our DFT code (576 atoms): 77 s on one H100.", "dielectric-dependent r²SCAN hybrid single point of the host alone in the perfect supercell, with a search for lower electronic states, in our DFT code (576 atoms): 56 s on one H200."]}